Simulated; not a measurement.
{"formula": "InVO4", "space_group": "Cmcm", "property": "relaxed structure and ground state", "method": {"name": "MS2", "program": "VASP 6.6.1", "in_general": "The crystal is relaxed with density functional theory in VASP, a plane-wave PAW code, using MS2, a meta-GGA functional, with spin. DFT starts from a learned potential's guess (PET-MAD or PET-OMat) where that lies near the starting structure, and from the starting structure too where the guess goes far. A few collinear magnetic orders are tried wherever a moment survives, and the relaxation keeps the starting symmetry unless such an order lowers it. All this is at 0 K, for perfectly ordered crystals, without zero-point energy, spin–orbit coupling, a Hubbard U or long-range dispersion forces. VASP gives the energies, forces and stresses, and our own optimiser moves the atoms and the cell, with the stress corrected for the finite cutoff. In our tests, runs on one structure settled in states up to 0.17 eV per atom apart, and volumes were up to 8% too small."}, "values": {"volume_Å3_per_atom": 13.58, "density_g_per_cm3": 4.68, "formation_energy_eV_per_atom": -2.078, "band_gap_eV": 3.36, "least_direct_gap_eV": 3.36, "magnetic_order": "none"}, "structure": {"cell": {"a": 5.741, "b": 8.545, "c": 6.641}, "sites": [["In", "4a", 0, 0, 0], ["V", "4c", 0, 0.359, 0.25], ["O", "8f", 0, 0.2475, 0.0451], ["O", "8g", 0.2435, 0.975, 0.25]], "relaxed_in": "MS2", "starting_structure": "a measured one from the Crystallography Open Database", "before_relaxation": {"space_group": "Cmcm", "cell": {"a": 5.765, "b": 8.542, "c": 6.592}, "sites": [["In", "4a", 0, 0, 0], ["V", "4c", 0, 0.3626, 0.25], ["O", "8f", 0, 0.2503, 0.0434], ["O", "8g", 0.2407, 0.9787, 0.25]]}}, "measured": ["Measured at an unlisted temperature: a = 5.765 Å, b = 8.542 Å and c = 6.592 Å (Touboul and Tolédano, Acta Crystallographica B 36, 240, 1980; COD 2106117). The relaxed volume is 0.4% larger. In the measured cell, the relaxed fractional coordinates put every atom within 0.04 Å of its measured place."], "notes_on_the_results": {"notes": ["Relaxed InVO₄: space group Cmcm, 12 atoms in the primitive cell, 13.58 Å³ per atom, 4.68 g/cm³", "Neighbours: In has 6 O (2 at 2.14 and 4 at 2.18 Å) [InO₆ octahedron, angles 80 to 100°]. V has 4 O (2 at 1.66 and 2 at 1.78 Å) [VO₄ tetrahedron]. O1 has 1 V at 1.66 Å and 1 In at 2.14 Å (V–O–In 133°). O2 has 1 V at 1.78 Å and 2 In at 2.18 Å. The shortest In–In distance is 3.32 Å and In–V 3.49 Å.", "Formation energy: −2.078 eV per atom, from tetragonal In (space group I4/mmm), bcc V (space group Im-3m) and O₂ molecules.", "Magnetism: no moments survive from a start with parallel spins.", "Band gap (MS2): 3.36 eV, direct, at the zone-boundary point k = (0, 1, 0). The conduction bands are as low at a point near k = (0.25, 1, 0), to within 0.01 eV. Here k is in the reciprocal axes of the conventional cell."]}, "run_times": {"this_calculation": ["VASP, MS2 single point, 2 runs (12 atoms): 4.2 min (32 k-points, spin-polarised, light settings) and 7.1 min (144 k-points) on 4 vCPUs.", "The learned potential PET-OMat, finite-difference Hessian to precondition DFT's relaxation (12 atoms): 10 s on 4 vCPUs (Intel Xeon).", "VASP, MS2 relaxation (12 atoms, 32 k-points, 4 steps): 3.8 min on 16 vCPUs (Intel Xeon).", "VASP, MS2 single point with band energies (12 atoms, 60 k-points, bands at 89 k-points): 6.0 min on 16 vCPUs (AMD EPYC).", "Together these used 3.4 vCPU-hours."]}}